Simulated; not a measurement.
{"formula": "Sc4AuPSe2", "space_group": "P2/m", "property": "optical response and colour of a metal", "method": {"name": "r²SCAN", "program": "dft", "known_error": "In our tests on 21 metals, its reflectance near 633 nm missed the measured one by 4 percentage points in the median, but by 19 to 28 in copper, TiN and AuAl₂, and in an earlier test by 38 in VN."}, "notes": ["The spectrum is that of independent particles, without local fields or spin–orbit coupling. The free electrons' damping isn't calculated, but taken as 0.1 eV. The transitions between bands are smeared by 0.1 eV, and their lifetimes, which would smooth peaks and dips, are left out.", "A reflectance is a flat surface's at normal incidence, and the colour is that of its mirror reflection in daylight. They and ε are means over polarisations. The film is free-standing and has that mean ε, and the sunlight is AM1.5G. The sphere is far smaller than the wavelength, and a value for a range is a mean over photon energy.", "The lowest plasmon is taken as the first energy at which ε₁ rises through zero with an ε₂ under 2, or under 5 if that zero is sharp. The strongest peak of energy loss can lie far higher. Over 8 eV ε₁ often grazes zero, so the plasmon can be many eV wide, and another zero could have counted. Its energy hasn't been tested against measurement."], "values": {"unscreened_plasma_energy_of_free_electrons_eV": 2.82, "least_unscreened_plasma_energy_over_polarisations_eV": 2.65, "polarisation_of_plasmon_and_onset": "in the direction in which the crystal conducts best", "lowest_plasmon_eV": 16.48, "interband_onset_eV": null, "reflectance_percent": {"450 nm": 30, "550 nm": 33, "633 nm": 36, "650 nm": 36}, "permittivity_at_633_nm": {"ε1": 2.7, "ε2": 8.9}, "interband_ε2": {"0.5 eV": 51, "0.75 eV": 36, "1 eV": 16, "1.25 eV": 12, "1.5 eV": 10, "2 eV": 8.8, "3 eV": 8.0, "5 eV": 9.0}, "colour_CIELAB": {"L*": 65, "a*": 2, "b*": 4, "C*": 5}, "sunlight_absorbed_by_an_opaque_piece_percent": 55, "daylight_through_a_10_nm_film_percent": 47, "width_of_hyperbolic_range_eV": 0.0, "absorption_of_a_small_sphere_in_water_um2_per_um3": {"400 to 700 nm": 19, "700 to 1350 nm": 12}, "mean_interband_ε2_from_800_to_2500_nm": 23}, "structure": {"cell": {"a": 6.706, "b": 3.794, "c": 6.748, "beta": 108.43}, "sites": [["Sc", "2m", 0.2342, 0, 0.7347], ["Sc", "2n", 0.2442, 0.5, 0.259], ["Au", "1a", 0, 0, 0], ["P", "1f", 0, 0.5, 0.5], ["Se", "1e", 0.5, 0.5, 0], ["Se", "1g", 0.5, 0, 0.5]], "relaxed_in": "r²SCAN", "starting_structure": "a calculated one from the Alexandria database"}, "ground_state": {"method": "r²SCAN", "program": "dft", "energy_above_hull_meV_per_atom": 95, "magnetic_order": "none"}, "notes_on_the_results": {"notes": ["The free electrons' plasma energy is 2.82 eV (3.0 at 6° from a, 2.8 nearly perpendicular to the ab plane and 2.7 along b). The plasmon is given for light polarised in the direction in which the crystal conducts best. That polarisation's ε₁ first rises through zero at 1.53 eV, but with an ε₂ of 8.6 that is too damped to count as a plasmon. The lowest zero that is sharp, or has little loss, is the plasmon at 16.48 eV.", "Up to 8 eV, the mean ε₂ of the transitions between bands has a local peak of 9.5 at 4.6 eV. For light polarised in the direction in which the crystal conducts best, the ε₂ of the transitions between bands is already over 1 at 0.3 eV, the lowest energy that is looked at, so no onset is given. A clear window, in which it stays under 1 just above the plasmon, is looked for only where the plasmon lies under 5 eV.", "At 633 nm, depending on the polarisation, the reflectance runs from 35 to 37%, a contrast of 3 points by the unrounded values.", "The absorption of a small sphere of it in water has no strong, clear peak between 0.5 and 5 eV, but rises to 43 μm² per μm³ by 5 eV. The sphere's plasmon needs ε₁ near −3.5 and a small ε₂.", "From 6.73 eV to 7.39 eV, ε₁ is negative for one polarisation and positive for another, and that is the widest of several such stretches. But to count as hyperbolic it has to be larger in size than ε₂ in both, and no such range is 0.05 eV wide. Within that stretch it comes nearest at 7.00 eV, where ε is −1.0 + 5.3i at 8° from c and 0.39 + 5.6i nearly perpendicular to the bc plane."]}, "run_times": {"this_property": ["r²SCAN single point with independent-particle optics (8 atoms, 384 k-points, 192-point k-mesh for the optics, 118 bands, k·p interpolation between the k-points): 2.2 min on 4 vCPUs (Intel Xeon)."]}}